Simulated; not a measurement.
{"formula": "Na2AgInF6", "space_group": "R3", "property": "elastic stiffness", "method": {"name": "r²SCAN, from the stresses under strains of about 1% with the atoms relaxed, at 0 K", "program": "dft", "known_error": "In our tests of r²SCAN on semiconductors and insulators without moments, the bulk modulus was typically 6% from the measured one (167 crystals), and the shear modulus 4%, mostly too high (57)."}, "notes": ["The constants are the independent ones, in Voigt's notation, with x along a and y in the plane of a and b.", "The first three moduli are a polycrystal's, as Hill's means of Reuss's and Voigt's bounds, and they give the sound speeds and the Debye temperature. The hydrostatic bulk modulus is a single crystal's, in the limit of zero pressure. The minimum conductivity is Cahill's estimate of what vibrations alone would carry in the same solid fully disordered, at high temperature, and isn't the crystal's.", "An elastically stable crystal can still have unstable vibrations.", "The remaining notes are on the crystal's structure and ground state.", "r²SCAN puts Cu's and Ag's filled d levels too high, so such a compound's gap is typically 1 to 2 eV too narrow, and can close."], "values": {"bulk_modulus_GPa": 47.4, "shear_modulus_GPa": 13.7, "young_modulus_GPa": 37.6, "poisson_ratio": 0.37, "elastically_stable": true, "elastic_constants_GPa": {"C11": 74.3, "C12": 47.0, "C13": 35.8, "C33": 52.9, "C44": 14.4, "C14": 0.7, "C15": -2.4}, "density_g_per_cm3": 4.37, "hydrostatic_bulk_modulus_GPa": 46.0, "bulk_modulus_bounds_GPa": [46.0, 48.7], "shear_modulus_bounds_GPa": [13.5, 14.0], "universal_anisotropy_index": 0.27, "bulk_over_shear_modulus": 3.45, "young_moduli_along_x_y_z_GPa": [38.8, 38.8, 31.8], "linear_compressibilities_along_x_y_z_per_TPa": [4.44, 4.44, 12.9], "longitudinal_sound_speed_km_per_s": 3.87, "transverse_sound_speed_km_per_s": 1.77, "mean_sound_speed_km_per_s": 2.0, "debye_temperature_K": 244, "minimum_lattice_thermal_conductivity_W_per_m_K": 0.69}, "structure": {"cell": {"a": 5.763, "c": 15.151}, "sites": [["Na", "3a", 0, 0, 0], ["Na", "3a", 0, 0, 0.4884], ["Ag", "3a", 0, 0, 0.2119], ["In", "3a", 0, 0, 0.6955], ["F", "9b", 0.0071, 0.3647, 0.4283], ["F", "9b", 0.0191, 0.7324, 0.6054]], "relaxed_in": "r²SCAN", "starting_structure": "a calculated one from the Alexandria database"}, "ground_state": {"method": "r²SCAN", "program": "dft", "energy_above_hull_meV_per_atom": 22, "magnetic_order": "none"}, "run_times": {"this_property": ["r²SCAN relaxation in a fixed cell for the elastic constants, 4 runs (10 atoms, 5×5×5 k-mesh, 4 steps): 7 to 24 s each on 16 vCPUs, summing to 58 s.", "r²SCAN relaxation in a fixed cell for the elastic constants (10 atoms, 5×5×5 k-mesh, 2 steps): 7 s on 4 vCPUs (AMD EPYC).", "Together these used 16 vCPU-minutes."]}}